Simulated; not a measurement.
{"formula": "AgFe2Mo3O12", "space_group": "P-1", "property": "electric field gradients and quadrupole couplings", "method": {"name": "r²SCAN+U (U = 2.5 eV on Fe and 2.7 eV on Mo)", "program": "dft", "known_error": "In our tests on 74 crystals, none a known magnet or with a U, 83 quadrupole couplings lay typically 10% from the measured ones, but small ones can be far off, and in four salts with nearly degenerate d orbitals Fe's Mössbauer splittings were mostly 1.6 to 3 times too large."}, "notes": ["The gradients are for atoms at rest. Vzz is the tensor's principal value of largest size. A coupling is the size of eQVzz/h, for the isotope's tabulated quadrupole moment Q (Stone, IAEA, INDC(NDS)-0833, 2021). A site's number counts its element's sites in the structure's order.", "The gradients are those of the magnetic state, whose order, uneven filling of the orbitals or slight distortion can give a site a gradient or an asymmetry that the structure's symmetry forbids. Where it makes a site's atoms differ, the largest is given. An NQR line leaves out the hyperfine field of that order, which would split it.", "The remaining notes are on the crystal's structure and ground state.", "In our tests on oxides, the gap in r²SCAN with a U missed measured ones by 0.5 eV on average, and was about as often too wide as too narrow.", "r²SCAN+U can choose the wrong magnetic order, or give one to a crystal that really has none."], "caution": "Some of these results are doubtful; see the notes after them.", "values": {"sites": {"Ag": {"Vzz_1e21_V_per_m2": 5.95, "asymmetry": 0.63}, "Fe1": {"Vzz_1e21_V_per_m2": -1.39, "asymmetry": 0.59}, "Fe2": {"Vzz_1e21_V_per_m2": 18.0, "asymmetry": 0.27}, "Mo1": {"Vzz_1e21_V_per_m2": -1.91, "asymmetry": 0.74, "isotope": "95Mo", "quadrupole_coupling_size_MHz": 1.02, "highest_NQR_line_MHz": 0.281}, "Mo2": {"Vzz_1e21_V_per_m2": 3.9, "asymmetry": 0.49, "isotope": "95Mo", "quadrupole_coupling_size_MHz": 2.07, "highest_NQR_line_MHz": 0.596}, "Mo3": {"Vzz_1e21_V_per_m2": 5.67, "asymmetry": 0.74, "isotope": "95Mo", "quadrupole_coupling_size_MHz": 3.02, "highest_NQR_line_MHz": 0.832}, "O1": {"Vzz_1e21_V_per_m2": 3.85, "asymmetry": 0.56, "Vzz_axis": "at 23° to its shortest bond (to Mo)", "isotope": "17O", "quadrupole_coupling_size_MHz": 2.38, "highest_NQR_line_MHz": 0.677}, "O2": {"Vzz_1e21_V_per_m2": -3.13, "asymmetry": 0.97, "isotope": "17O", "quadrupole_coupling_size_MHz": 1.94, "highest_NQR_line_MHz": 0.516}, "O3": {"Vzz_1e21_V_per_m2": 2.93, "asymmetry": 0.02, "Vzz_axis": "at 17° to its shortest bond (to Mo)", "isotope": "17O", "quadrupole_coupling_size_MHz": 1.82, "highest_NQR_line_MHz": 0.544}, "O4": {"Vzz_1e21_V_per_m2": 4.29, "asymmetry": 0.29, "Vzz_axis": "towards a neighbouring Mo", "isotope": "17O", "quadrupole_coupling_size_MHz": 2.66, "highest_NQR_line_MHz": 0.785}, "O5": {"Vzz_1e21_V_per_m2": -4.53, "asymmetry": 0.6, "Vzz_axis": "at 84° to its shortest bond (to Mo)", "isotope": "17O", "quadrupole_coupling_size_MHz": 2.8, "highest_NQR_line_MHz": 0.792}, "O6": {"Vzz_1e21_V_per_m2": -2.55, "asymmetry": 0.49, "Vzz_axis": "at 87° to its shortest bond (to Mo)", "isotope": "17O", "quadrupole_coupling_size_MHz": 1.58, "highest_NQR_line_MHz": 0.453}, "O7": {"Vzz_1e21_V_per_m2": 2.98, "asymmetry": 0.57, "Vzz_axis": "towards a neighbouring Mo", "isotope": "17O", "quadrupole_coupling_size_MHz": 1.84, "highest_NQR_line_MHz": 0.523}, "O8": {"Vzz_1e21_V_per_m2": 4.34, "asymmetry": 0.4, "Vzz_axis": "at 14° to its shortest bond (to Mo)", "isotope": "17O", "quadrupole_coupling_size_MHz": 2.69, "highest_NQR_line_MHz": 0.783}, "O9": {"Vzz_1e21_V_per_m2": 2.82, "asymmetry": 0.86, "Vzz_axis": "at 24° to its shortest bond (to Mo)", "isotope": "17O", "quadrupole_coupling_size_MHz": 1.75, "highest_NQR_line_MHz": 0.473}, "O10": {"Vzz_1e21_V_per_m2": 2.94, "asymmetry": 0.85, "Vzz_axis": "towards a neighbouring Mo", "isotope": "17O", "quadrupole_coupling_size_MHz": 1.82, "highest_NQR_line_MHz": 0.494}, "O11": {"Vzz_1e21_V_per_m2": 2.21, "asymmetry": 0.26, "Vzz_axis": "towards a neighbouring Mo", "isotope": "17O", "quadrupole_coupling_size_MHz": 1.37, "highest_NQR_line_MHz": 0.405}, "O12": {"Vzz_1e21_V_per_m2": 4.5, "asymmetry": 0.7, "Vzz_axis": "towards a neighbouring Mo", "isotope": "17O", "quadrupole_coupling_size_MHz": 2.79, "highest_NQR_line_MHz": 0.775}}}, "structure": {"cell": {"a": 6.914, "b": 6.946, "c": 10.985, "alpha": 83.5, "beta": 81.46, "gamma": 81.69}, "sites": [["Ag", "2i", 0.0916, 0.352, 0.2831], ["Fe", "2i", 0.2717, 0.2702, 0.6063], ["Fe", "2i", 0.3233, 0.6832, 0.9939], ["Mo", "2i", 0.2063, 0.2197, 0.9523], ["Mo", "2i", 0.2166, 0.7856, 0.3166], ["Mo", "2i", 0.3979, 0.7386, 0.6455], ["O", "2i", 0.0066, 0.717, 0.4193], ["O", "2i", 0.0313, 0.7073, 0.9709], ["O", "2i", 0.1726, 0.0301, 0.2644], ["O", "2i", 0.2026, 0.2367, 0.79], ["O", "2i", 0.2394, 0.5622, 0.6266], ["O", "2i", 0.2503, 0.6413, 0.1901], ["O", "2i", 0.2873, 0.9793, 1.0011], ["O", "2i", 0.2986, 0.9802, 0.5988], ["O", "2i", 0.3493, 0.3197, 0.4217], ["O", "2i", 0.3759, 0.3725, 0.987], ["O", "2i", 0.4045, 0.7267, 0.8026], ["O", "2i", 0.4358, 0.7459, 0.3911]], "relaxed_in": "r²SCAN+U (U = 2.5 eV on Fe and 2.7 eV on Mo)", "starting_structure": "a calculated one from the Materials Project"}, "ground_state": {"method": "r²SCAN+U", "program": "dft", "energy_above_hull_meV_per_atom": 19, "magnetic_order": "antiferromagnetic"}, "notes_on_the_results": {"notes": ["By Löwdin's projections, O12's p orbital along the axis of Vzz holds 1.57 electrons, and the two across it 1.70 each on average; O5's p orbital along the axis of Vzz holds 1.71 electrons, and the two across it 1.62 each on average; O8's p orbital along the axis of Vzz holds 1.55 electrons, and the two across it 1.67 each on average. These counts move charge from anions to cations, so they compare only between sites with like neighbours, and to about 0.03 electron. In our tests an imbalance of under 0.2 electron followed the gradient poorly.", "Where the asymmetry is near 1, Vzz's sign and axis say little.", "The remaining notes are on the crystal's structure and ground state.", "The electrons with a U may settle in several states, and this is the lowest that a search found in this cell."]}, "run_times": {"this_property": ["r²SCAN+U single point with electric field gradients (72 atoms, 48 k-points, spin-polarised): 6.8 min on 16 vCPUs (AMD EPYC).", "r²SCAN+U single point (72 atoms, 48 k-points, spin-polarised): 3.7 min on 32 vCPUs (AMD EPYC).", "Together these used 3.8 vCPU-hours."]}}